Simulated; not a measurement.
{"formula": "Sn4SeS5", "space_group": "C2/m", "property": "electric field gradients and quadrupole couplings", "method": {"name": "r²SCAN+rVV10", "program": "dft", "known_error": "In our tests on 74 crystals, 83 quadrupole couplings of various elements lay typically 10% from the measured ones, and within 25% four times in five, though small ones can be far off."}, "notes": ["The gradients are for atoms at rest. Vzz is the tensor's principal value of largest size. A coupling is the size of eQVzz/h, for the isotope's tabulated quadrupole moment Q (Stone, IAEA, INDC(NDS)-0833, 2021). A site's number counts its element's sites in the structure's order.", "Spin–orbit coupling is left out, which can move the gradients at and beside Sn. In our tests it moved some heavy elements' by next to nothing, and Bi's in Bi₂Se₃ by over half."], "caution": "Some of these results are doubtful; see the notes after them.", "structure": {"cell": {"a": 16.766, "b": 3.754, "c": 8.344, "beta": 101.52}, "sites": [["Sn", "4i", 0.1722, 0, 0.0886], ["Sn", "4i", 0.4932, 0, 0.7251], ["Se", "2a", 0, 0, 0], ["S", "2c", 0, 0, 0.5], ["S", "4i", 0.3272, 0, 0.1384], ["S", "4i", 0.3336, 0, 0.701]], "relaxed_in": "r²SCAN+rVV10", "starting_structure": "a calculated one from the Alexandria database"}, "values": {"sites": {"Sn1": {"Vzz_1e21_V_per_m2": 2.38, "asymmetry": 0.37}, "Sn2": {"Vzz_1e21_V_per_m2": 1.5, "asymmetry": 0.14}, "Se": {"Vzz_1e21_V_per_m2": -15.3, "asymmetry": 0.33}, "S1": {"Vzz_1e21_V_per_m2": -15.4, "asymmetry": 0.17, "Vzz_axis": "at 90° to its shortest bond (to Sn)", "isotope": "33S", "quadrupole_coupling_size_MHz": 25.8, "highest_NQR_line_MHz": 13.0}, "S2": {"Vzz_1e21_V_per_m2": 5.18, "asymmetry": 0.78, "Vzz_axis": "at 15° to its shortest bond (to Sn)", "isotope": "33S", "quadrupole_coupling_size_MHz": 8.69, "highest_NQR_line_MHz": 4.76}, "S3": {"Vzz_1e21_V_per_m2": -4.64, "asymmetry": 0.82, "Vzz_axis": "at 71° to its shortest bond (to Sn)", "isotope": "33S", "quadrupole_coupling_size_MHz": 7.79, "highest_NQR_line_MHz": 4.31}}}, "ground_state": {"method": "r²SCAN+rVV10", "program": "dft", "energy_above_hull_meV_per_atom": 104, "magnetic_order": "none"}, "notes_on_the_results": {"notes": ["By Löwdin's projections, S1's p orbital along the axis of Vzz holds 1.84 electrons, and the two across it 1.39 each on average; S2's p orbital along the axis of Vzz holds 1.43 electrons, and the two across it 1.57 each on average; S3's p orbital along the axis of Vzz holds 1.62 electrons, and the two across it 1.46 each on average. These counts move charge from anions to cations, so they compare only between sites with like neighbours, and to about 0.03 electron. In our tests such counts followed large changes of a gradient, but not always those of about 10%.", "At Sn1, Sn2 and Se, a coarser mesh of k-points may change the gradient by up to a quarter, or by 0.04 × 10²¹ V/m² where it is small.", "Where the asymmetry is near 1, Vzz's sign and axis say little."]}, "run_times": {"this_property": ["r²SCAN+rVV10 single point with electric field gradients, 2 runs (10 atoms): 20 s (864 k-points) and 43 s (1,536 k-points) on 16 vCPUs (AMD EPYC).", "r²SCAN+rVV10 single point (10 atoms, 400 k-points): 17 s on 16 vCPUs (AMD EPYC).", "Together these used 21 vCPU-minutes."]}}